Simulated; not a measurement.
{"formula": "GaAlSb2", "space_group": "I-42d", "property": "point defect", "of": {"defect": "Pm on Ga's site"}, "method": {"name": "HSE06 supercell at one k-point, with the atoms held where r²SCAN+rVV10 left them after a search in PBEsol, and corrected for its size, with the 4f electrons of Pm held in the core, as many as Pm³⁺ has", "program": "VASP 6.6.1, with our DFT code for the band gap and the permittivities, and pydefect 0.10.1 for the correction", "known_error": "This sort of defect wasn't checked systematically, but donors' levels deeper than 0.1 eV were 0.3 eV from measured ones on average, and anion vacancies' 0.5 eV; any level at which the 4f shell of Pm gains or loses an electron is missing, and so is any charge that needs one."}, "notes": ["Charges from +2 to −4 were calculated, in a supercell of 48 atoms whose images lie 11.5 Å apart. There, at one mean-value k-point, away from Γ, VASP relaxed 27 defect structures with PBEsol, and then, with r²SCAN+rVV10, the best at each charge that the defect held. A relaxation stops, often at its first step in the second functional, once it is predicted to gain under 4 meV more in the first or 8 meV in the second, and that gain is counted. One that runs out of steps may have up to 50 meV left. The size correction (after Kumagai and Oba) uses a static permittivity of 13.4 to 13.5 by axis.", "An electron that might trap itself beside it wasn't sought. Only the nearest neighbours are listed, so longer bonds may be left out.", "The remaining notes are on the crystal's structure and ground state.", "Without spin–orbit coupling, a narrow gap in r²SCAN+rVV10 of a compound of Sb, Te, Hg or Tl can be too wide as well as too narrow.", "With spin–orbit coupling a gap in r²SCAN+rVV10 is usually too narrow, so it needn't be nearer the real one than the gap without."], "caution": "Some of these results are doubtful; see the notes after them.", "values": {"host_band_gap_eV": 1.42, "stable_charges": [0], "transition_levels": []}, "structure": {"cell": {"a": 6.141, "c": 12.228}, "sites": [["Ga", "4a", 0, 0, 0], ["Al", "4b", 0, 0, 0.5], ["Sb", "8d", 0.2476, 0.25, 0.125]], "relaxed_in": "r²SCAN+rVV10", "starting_structure": "a calculated one from the Alexandria database"}, "ground_state": {"method": "r²SCAN+rVV10", "program": "our DFT code", "energy_above_hull_meV_per_atom": 3, "magnetic_order": "none"}, "notes_on_the_results": {"notes": ["VASP then ran HSE06 on three of the defect's structures and on the perfect cell, with the atoms held. Those are the states that were stable in r²SCAN or might become so, and the hybrid hasn't tested any other charge. The valence-band top is the perfect cell's highest level, moved by r²SCAN's step from its k-point to the true top, and the gap of 1.4 eV is HSE06's by our DFT code. These values leave out spin–orbit coupling, which narrows the ground state's gap by 0.21 eV.", "The defect is neutral at every Fermi level, with no level found in the gap. No positive state was found to be stable in the gap. No negative state was found to be stable in the gap (though the crossing (0/−1) lies only 0.15 eV inside the conduction band).", "Counting from the valence-band top, the study from r²SCAN+rVV10's energies, in the same gap, has no level in the gap.", "At a charge of 0, it has 4 Sb at 2.93 to 3.58 Å, 1 Ga at 3.34 Å and 2 Al at 3.36 Å, where Ga had 4 Sb at 2.65 Å, and lies 1.5 Å off the site.", "At a charge of −4 at least one starting structure didn't settle, or rearranged the whole cell, and is left out. The 4f electrons of Pm are held in the core, so any band edge, level or trapping that they would bring is left out."]}, "run_times": {"this_property": ["Our DFT code, r²SCAN single point, 2 runs (8 atoms): 7 s (36 k-points) and 7 s (200 k-points) on 4 vCPUs (AMD EPYC).", "Our DFT code, r²SCAN single point with band energies, 3 runs (8 atoms): from 7 s (75 k-points, bands at 4 k-points) to 10 s (36 k-points, bands at 49 k-points) on 4 vCPUs (AMD EPYC), summing to 25 s.", "Our DFT code, HSE06 single point with band energies (8 atoms, 75 k-points, bands at 5 k-points): 89 s on 16 vCPUs (AMD EPYC).", "Our DFT code, r²SCAN DFPT Γ-point phonons, permittivity and Born charges with their ground state (8 atoms, 5×5×5 k-mesh, 9×9×9 k-mesh for the density and further k-points of its own for the field's response): 80 s on 16 vCPUs (AMD EPYC).", "pydefect, finite-size charge corrections, 31 runs: 2 to 3 s each on 4 vCPUs, summing to 65 s.", "Its runs, timed or not, include those on the perfect crystal, and the semilocal search for the defect's structures."]}}